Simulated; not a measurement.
{"formula": "La2IrO5", "space_group": "I4/m", "property": "Mössbauer parameters", "of": {"nucleus": "193Ir"}, "method": {"name": "r²SCAN", "program": "our DFT code", "known_error": "In our tests its isomer shifts missed 7 measured ones by 0.12 mm/s on average, of a range of 2.5, but none was in an alloy."}, "notes": ["The parameters are for atoms at rest. They are calculated with harder PAW data than usual. Velocities are for the γ ray of 73 keV. The splitting has the sign of eQVzz, for the ground level's tabulated quadrupole moment Q of +751 mb (Stone, IAEA, INDC(NDS)-0833, 2021).", "The hyperfine field rests on the calculated magnetic order, leaves out its orbital and dipolar parts, which can be as large, and isn't given as a value. It has hardly been tested at this nucleus, and may be several times off.", "The isomer shift is against Ir metal, from the density at the nucleus by a straight line that is fitted to the measured shifts of 7 sites. So few sites make the known error itself unsure, and five of them are complex ions, which we calculated in salts of our own choice. We have compared this nucleus's splitting with measurement in only one oxide, where they agreed.", "Spin–orbit coupling is left out, which can move the gradients at and beside Ir. In our tests it moved some heavy elements' by next to nothing, and Bi's in Bi₂Se₃ by over half.", "The gradients are those of the magnetic state, whose order, uneven filling of the orbitals or slight distortion can give a site a gradient or an asymmetry that the structure's symmetry forbids.", "In our repeats, our DFT code's and VASP's largest splittings of this nucleus differed by over a quarter in 8 of 34 crystals.", "The gradient at Ir depends on how its open d shell is filled, which spin–orbit coupling, left out here, can change. In our tests on four salts of Fe with nearly degenerate d orbitals, the splittings were mostly 1.6 to 3 times too large.", "The line was fitted to shifts from −2.26 to +0.26 mm/s, so one outside that range may be further off.", "The remaining notes are on the crystal's structure and ground state.", "The ground state's band edges weren't searched for again with spin–orbit coupling, so its gap with that may be too wide. The ground state's two gaps alone don't show whether spin–orbit coupling has inverted the bands.", "The magnetic orders were compared without spin–orbit coupling, which is strong on Ir, and can change which is lowest.", "r²SCAN can choose the wrong magnetic order, or give one to a crystal that really has none."], "caution": "The crystal's structure or ground state is in some doubt; see the notes after the results.", "values": {"sites": {"Ir": {"isomer_shift_mm_per_s": 0.78, "contact_hyperfine_field_T": null}}}, "structure": {"cell": {"a": 9.074, "c": 5.841}, "sites": [["La", "8h", 0.1072, 0.3199, 0], ["Ir", "4e", 0, 0, 0.2658], ["O", "4d", 0, 0.5, 0.25], ["O", "16i", 0.0943, 0.8107, 0.2454]], "relaxed_in": "r²SCAN", "starting_structure": "a calculated one from the Open Quantum Materials Database"}, "ground_state": {"method": "r²SCAN", "program": "our DFT code", "energy_above_hull_meV_per_atom": 28, "magnetic_order": "antiferromagnetic", "kind_of_order_is_decided_in_this_method": false}, "notes_on_the_results": {"notes": ["At Ir the calculation gives a contact hyperfine field of size 5.1 T.", "By Löwdin's projections, Ir's d orbitals hold 6.97 electrons, and dxy + dx²−y² − (dxz + dyz)/2 − dz² is −0.62, with z along the axis of Vzz. These counts move charge from anions to cations, so they compare only between sites with like neighbours, and to about 0.03 electron. A positive imbalance makes Vzz more positive, but uneven p orbitals, which aren't counted, often outweigh it.", "The remaining notes are on the crystal's structure and ground state.", "The magnetic order is undecided, since the states that were compared may fill their orbitals differently.", "A distortion to a lower symmetry strains the crystal by up to 1.3% and shifts atoms by up to 0.04 Å, which is averaged out in the structure that is given.", "Without a U, the gap in r²SCAN of a compound with moments on an open d shell can be several times too narrow."]}, "run_times": {"this_property": ["Our DFT code, r²SCAN single point with electric field gradients (32 atoms, 180 k-points, spin-polarised, 800 eV cutoff): 22 min on 16 vCPUs (AMD EPYC).", "Our DFT code, r²SCAN single point (32 atoms, 180 k-points, spin-polarised): 6.1 min on 16 vCPUs (AMD EPYC).", "Together these used 7.4 vCPU-hours."]}}